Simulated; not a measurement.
{"formula": "C6H8CoO4", "space_group": "P2/c", "property": "effective masses", "method": {"name": "r²SCAN+rVV10 without spin–orbit coupling or phonons, as the bare bands' conductivity masses, averaged over each edge's carriers at 300 K", "program": "The DFT code and BoltzTraP2 26.3.1"}, "notes": ["A carrier's mass is the harmonic mean over directions.", "The distance to the next band is the least at one k-point, among the states within 0.1 eV of the edge.", "The moments are held in their order, which a real crystal may have lost at 300 K. Another order, even of nearly the same energy, can halve or double a heavy mass.", "Values are capped at 50 mₑ. A heavier mass is only rough, and the interpolation's noise can make it far too light.", "The remaining notes are on the crystal's structure and ground state.", "Without a U, the gap in r²SCAN+rVV10 of a compound with moments on an open d shell can be several times too narrow.", "r²SCAN+rVV10 can choose the wrong magnetic order, or give one to a crystal that really has none."], "caution": "Some of these results are doubtful; see the notes after them.", "values": {"electron_mass_mₑ": "over 50", "electron_masses_by_direction_mₑ": {"along c": "over 50", "along b": "over 50", "along a": "over 50"}, "electron_density_of_states_mass_mₑ": 24, "effective_density_of_conduction_states_at_300_K_per_cm3": 2.9e+21, "distance_to_the_next_conduction_band_of_its_spin_eV": 0.0, "hole_mass_mₑ": "over 50", "hole_masses_by_direction_mₑ": {"along c": "over 50", "along b": "over 50", "along a": "over 50"}, "hole_density_of_states_mass_mₑ": 34, "effective_density_of_valence_states_at_300_K_per_cm3": 5.1e+21, "distance_to_the_next_valence_band_of_its_spin_eV": 0.0}, "structure": {"cell": {"a": 15.863, "b": 4.744, "c": 9.131, "beta": 89.26}, "sites": [["Co", "4g", 0.2442, 0.0373, 0.2944], ["H", "4g", -0.0036, 0.2803, 0.6229], ["H", "4g", 0.0646, 0.2648, 0.4713], ["H", "4g", 0.0625, 0.2452, 0.1911], ["H", "4g", 0.1323, 0.2802, 0.0453], ["H", "4g", 0.3619, 0.446, 0.4059], ["H", "4g", 0.4228, 0.1429, 0.3844], ["H", "4g", 0.442, 0.4189, 0.1289], ["H", "4g", 0.5011, 0.2708, 0.6179], ["C", "4g", 0.0309, 0.4119, 0.544], ["C", "4g", 0.0942, 0.4041, 0.1229], ["C", "4g", 0.1549, 0.4391, 0.7182], ["C", "4g", 0.3359, 0.1269, 0.5603], ["C", "4g", 0.3979, 0.2887, 0.4674], ["C", "4g", 0.4686, 0.4277, 0.5513], ["O", "4g", 0.1451, 0.1766, 0.7354], ["O", "4g", 0.2154, 0.4337, 0.2791], ["O", "4g", 0.2726, 0.0092, 0.5022], ["O", "4g", 0.3465, 0.1099, 0.697]], "relaxed_in": "r²SCAN+rVV10", "starting_structure": "a measured one from the Crystallography Open Database"}, "ground_state": {"method": "r²SCAN+rVV10", "program": "dft", "energy_above_hull_meV_per_atom": 112, "magnetic_order": "antiferromagnetic"}, "notes_on_the_results": {"notes": ["Electrons: 150 mₑ along c, 190 along b and 880 along a, with a harmonic mean of 230. Their density-of-states mass, with all bands and valleys, is 23.7 mₑ. At the edge's own wavevector, the next band of its spin lies 0.02 eV higher. Among the states within 0.1 eV of the edge, that vertical distance falls to zero.", "Holes: 280 mₑ along c, 1300 along b and 10000 along a, with a harmonic mean of 680. Their density-of-states mass, with all bands and valleys, is 34.3 mₑ. Four bands of one spin meet at the edge, to within 5 meV.", "HSE06 puts a band edge in another valley, so the masses may differ from these.", "The gap of these bands, 2.52 eV, is well under HSE06's, 5.19, but HSE06 can overstate the gaps of such compounds, so either may be the nearer.", "The magnetic cell is twice as large as the crystal's primitive cell. That folds the bands, so the next band can be the same one, brought from another wavevector.", "The interpolation failed our checks on a uniform k-mesh of 48 points, so these masses are from one of 120, with any finer points near the band edges.", "A check of the slopes at some points suggests that the interpolation makes the electrons about 9% too heavy."], "on_the_method": {"known_error": "We have no test on magnets or on bands as narrow as its electrons' and holes', whose masses depend strongly on the functional, and whose real carriers often hop as small polarons."}}, "run_times": {"this_property": ["r²SCAN+rVV10 single point with band energies, 14 runs (152 atoms, 28 k-points, spin-polarised): from 40 s (bands at 2 k-points) to 8.4 min (bands at 160 k-points) on 16 vCPUs (AMD EPYC), summing to 67 min.", "BoltzTraP2, band interpolation and Boltzmann transport, 2 runs (152 atoms, 40 bands): 4 s (16 irreducible k-points) and 4 s (39 irreducible k-points) on 4 vCPUs (AMD EPYC).", "Together these used 18 vCPU-hours."]}}